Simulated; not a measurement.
{"formula": "NbFeSb", "space_group": "F-43m", "property": "lattice thermal conductivity", "of": {"temperature_K": 300}, "method": {"name": "the phonons' Boltzmann equation with three-phonon, four-phonon and isotope scattering, and wave-like tunnelling between branches, on forces from r²SCAN", "program": "The DFT code, phono3py 4.13 and FourPhonon 1.3, with our own scripts for the force constants", "known_error": "In our test of r²SCAN near 300 K on 44 crystals that are bonded in three dimensions, it lay typically 13% above single crystals' measured values and 50% above polycrystals', and one in ten was off by a factor of 2."}, "notes": ["The crystal is taken as perfectly ordered, and any mixing of its elements on one kind of site, as in a solid solution, would usually lower the conductivity, and greatly if their masses differ widely.", "The conductivity is a mean over directions, for the perfect lattice as it is at 0 K, whether or not that survives to this temperature.", "The force constants were fitted to the forces in 78 randomly displaced supercells, with Born charges found by perturbation theory with r²SCAN.", "The strongest bonds set the cubic forces' share, which says little of a loosely held atom.", "The carriers' medians are weighted by the heat that each mode carries, and that of the free path needn't be the product of the other two. These medians follow whichever modes still carry the heat, so more scattering can raise them.", "Branches are counted from the lowest at each wavevector.", "The phonons' mesh has 4,913 wavevectors, and a listed mode's share of the heat is that of all its equivalent wavevectors together. The modes nearest Γ also stand for the longer waves that the mesh misses, so their shares, and those of the lowest frequencies, depend on the mesh.", "The grains' walls are taken to scatter every phonon.", "Wavevectors q are in the reciprocal axes of the conventional cell.", "The values leave out spin–orbit coupling."], "caution": "The crystal's structure or ground state is in some doubt; see the notes after the results.", "values": {"conductivity_W_per_m_K": 31, "isotopically_pure_conductivity_W_per_m_K": 31, "conductivity_in_100_nm_grains_W_per_m_K": 18, "frequency_below_which_heat_is_carried_in_100_nm_grains_cm-1": {"50%": 126, "90%": 213}, "percent_of_heat_by_the_lowest_three_branches_in_100_nm_grains": 74, "lattice_thermal_diffusivity_mm2_per_s": 14, "isochoric_heat_capacity_MJ_per_m3_K": 2.19, "heat_carriers": {"median_free_path_nm": 54, "median_speed_km_per_s": 3.1, "median_lifetime_ps": 15, "percent_of_heat_capacity_that_carries_half_the_heat": 4.5}, "frequency_below_which_heat_is_carried_cm-1": {"50%": 108, "90%": 203}, "percent_of_heat_by_frequency_cm-1": {"0 to 25": 5, "25 to 50": 14, "50 to 75": 13, "75 to 100": 13, "100 to 125": 16, "125 to 150": 12, "150 to 175": 8, "175 to 200": 8, "200 to 225": 8, "over 225": 4}, "percent_of_heat_by_branch": {"1": 21, "2": 27, "3": 32, "4": 11, "5": 4, "6": 2, "7 to 9": 2}, "modes_that_carry_the_most_heat": [{"branch": 3, "at": "q = (1/17, 1/17, 1/17)", "equivalent_wavevectors": 8, "frequency_cm-1": 33, "speed_km_per_s": 5.7, "lifetime_ps": 160, "percent_of_heat": 3.9}, {"branch": 3, "at": "q = (3/17, 1/17, 1/17)", "equivalent_wavevectors": 24, "frequency_cm-1": 65, "speed_km_per_s": 5.9, "lifetime_ps": 36, "percent_of_heat": 2.0}, {"branch": 3, "at": "q = (2/17, 0, 0)", "equivalent_wavevectors": 6, "frequency_cm-1": 41, "speed_km_per_s": 6.2, "lifetime_ps": 80, "percent_of_heat": 1.6}, {"branch": 1, "at": "q = (3/17, 1/17, 1/17)", "equivalent_wavevectors": 24, "frequency_cm-1": 33, "speed_km_per_s": 3.1, "lifetime_ps": 88, "percent_of_heat": 1.4}, {"branch": 3, "at": "q = (2/17, 2/17, 0)", "equivalent_wavevectors": 12, "frequency_cm-1": 54, "speed_km_per_s": 5.6, "lifetime_ps": 49, "percent_of_heat": 1.4}, {"branch": 2, "at": "q = (3/17, 1/17, 1/17)", "equivalent_wavevectors": 24, "frequency_cm-1": 36, "speed_km_per_s": 3.5, "lifetime_ps": 68, "percent_of_heat": 1.4}, {"branch": 1, "at": "q = (2/17, 2/17, 0)", "equivalent_wavevectors": 12, "frequency_cm-1": 28, "speed_km_per_s": 3.0, "lifetime_ps": 150, "percent_of_heat": 1.2}, {"branch": 1, "at": "q = (2/17, 0, 0)", "equivalent_wavevectors": 6, "frequency_cm-1": 19, "speed_km_per_s": 2.9, "lifetime_ps": 260, "percent_of_heat": 1.2}], "heat_capacity_weighted_anharmonic_linewidth_percent_of_frequency": 0.48, "cubic_forces_at_classical_thermal_displacements_percent_of_harmonic": 11, "four_phonon_percent_of_heat_carrying_phonons_scattering": 3, "tunnelling_percent_of_conductivity": 0}, "measured": ["The measured thermal conductivity of the lattice is about 17 W/(m K), at room temperature (quoted by Zhu et al., Nature Communications, 2018).", "Defects scatter too, so a real sample's value tends to lie below a perfect crystal's.", "Measured: thermal conductivity 14 W/(m K) (polycrystal, 295 K, laser flash)."], "structure": {"cell": {"a": 5.925}, "sites": [["Nb", "4a", 0, 0, 0], ["Fe", "4c", 0.25, 0.25, 0.25], ["Sb", "4b", 0.5, 0.5, 0.5]], "relaxed_in": "r²SCAN", "starting_structure": "a calculated one from the Materials Project"}, "ground_state": {"method": "r²SCAN", "program": "dft", "energy_above_hull_meV_per_atom": 0, "magnetic_order": "none"}, "notes_on_the_results": {"notes": ["The conductivity would be 4% higher without four-phonon scattering, and 3% lower in the relaxation-time approximation.", "Our own correction for the longest sound waves, which phono3py's mesh samples poorly, gives 5% of the conductivity.", "By the fitted force constants, the lowest optical mode at Γ is 210 cm⁻¹, with 58% of its kinetic energy on Nb and 42% on Sb; and the lowest mode of the waves that double the cell, at X, is 104 cm⁻¹, moving the atoms mostly across the wavevector, with 58% of its kinetic energy on Sb and 32% on Nb.", "A separate calculation of its harmonic spectrum, by frozen waves, found no imaginary mode at its own wavevectors.", "The remaining notes are on the crystal's structure and ground state.", "Without spin–orbit coupling, a narrow gap in r²SCAN of a compound of Sb, Te, Hg or Tl can be too wide as well as too narrow."]}, "run_times": {"this_property": ["Drawing of randomly displaced supercells: 1 s on 4 vCPUs (AMD EPYC).", "r²SCAN single point, 82 runs: from 10 s (21 atoms, 18 k-points) to 2.4 min (30 atoms, 48 k-points) on 4 vCPUs, summing to 39 min.", "r²SCAN DFPT permittivity and Born charges with their ground state (3 atoms, 432 k-points, further k-points of its own for the field's response): 9 s on 4 vCPUs (AMD EPYC).", "phono3py and FourPhonon, phonon Boltzmann transport with three-phonon scattering and randomly sampled four-phonon processes, after a fit of force constants to given forces (3 atoms, 4,913 three-phonon q-points): 1.8 min on 16 vCPUs (Intel Xeon).", "Together these used 3.1 vCPU-hours."]}}